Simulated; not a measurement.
{"formula": "AlN", "space_group": "F-43m", "property": "phonon spectrum", "method": {"name": "harmonic phonons by finite displacements in r²SCAN", "program": "The DFT code for the forces and phonopy 4.13 for the interpolation, with our own scripts for the force constants and sums", "known_error": "In our tests of r²SCAN on insulators without moments, the highest optical frequency at Γ, without any longitudinal shift, was typically 1.3% from the measured one (91 crystals) and the entropy at 298 K 1.2% (62), with nine in ten within about 6 and 4%, but one soft polar mode was 30% too low."}, "notes": ["The force constants are from frozen waves at 29 distinct wavevectors, on a superlattice that is at least 24 Å across.", "The LO–TO splitting is from Born charges and ε∞ found by perturbation theory with r²SCAN.", "The optical frequencies at Γ are without the shift of the longitudinal modes.", "The sums over the modes are given whether or not the crystal survives to each temperature, and leave out anharmonicity and thermal expansion.", "An instability between the calculated wavevectors could be missed, as could a weak one to a uniform strain.", "The Debye temperature is that of a Debye spectrum with the same mean frequency, and can lie far from the usual one, which rests on the sound waves.", "The dispersion's lines are in the reciprocal axes of the conventional cell, and run from Γ up to the wave that doubles the primitive cell. At ζ = 0 the longitudinal modes have their shift for that direction.", "The remaining notes are on the crystal's structure and ground state.", "The gap in r²SCAN is typically 20 to 30% too narrow, by our tests."], "caution": "The crystal's structure or ground state is in some doubt; see the notes after the results.", "structure": {"cell": {"a": 4.37}, "sites": [["Al", "4a", 0, 0, 0], ["N", "4c", 0.25, 0.25, 0.25]], "relaxed_in": "r²SCAN", "starting_structure": "a calculated one from the Materials Cloud three-dimensional crystals database, as copied in the data set Massive Atomic Diversity"}, "values": {"has_imaginary_modes": false, "highest_frequency_cm-1": 911, "optical_frequencies_at_gamma_cm-1": [664, 664, 664], "highest_longitudinal_frequency_at_gamma_cm-1": 911, "frequencies_at_zone_boundary_cm-1": {"L": [238, 238, 590, 652, 652, 743], "X": [350, 350, 597, 667, 667, 728]}, "dispersion_cm-1": {"(ζ, 0, 0)": {"ζ = 0": [0, 0, 0, 664, 664, 911], "ζ = 1/4": [142, 142, 184, 665, 665, 897], "ζ = 1/2": [255, 255, 357, 667, 667, 854], "ζ = 3/4": [326, 326, 509, 667, 667, 786], "ζ = 1": [350, 350, 597, 667, 667, 728]}, "(ζ, ζ, 0)": {"ζ = 0": [0, 0, 0, 664, 664, 911], "ζ = 1/4": [129, 204, 286, 658, 669, 874], "ζ = 1/2": [250, 372, 465, 650, 690, 778], "ζ = 3/4": [327, 432, 539, 659, 677, 730], "ζ = 1": [350, 350, 597, 667, 667, 728]}, "(ζ, ζ, ζ)": {"ζ = 0": [0, 0, 0, 664, 664, 911], "ζ = 1/8": [94, 94, 197, 662, 662, 896], "ζ = 1/4": [171, 171, 374, 659, 659, 852], "ζ = 3/8": [220, 220, 518, 654, 654, 789], "ζ = 1/2": [238, 238, 590, 652, 652, 743]}}, "density_of_states": {"bin_width_cm-1": 50, "percent_of_modes": [0, 0, 1, 2, 5, 8, 10, 7, 5, 3, 8, 2, 0, 33, 7, 5, 3, 2, 0]}, "mean_frequency_cm-1": 532, "mean_frequency_by_element_cm-1": {"Al": 439, "N": 626}, "debye_temperature_of_the_mean_frequency_K": 1021, "widest_gap_cm-1": 53, "branch_groups": [{"branches": 3, "range_cm-1": [0, 597], "kinetic_energy_percent": {"Al": 79, "N": 21}}, {"branches": 2, "range_cm-1": [650, 692], "kinetic_energy_percent": {"N": 77, "Al": 23}}, {"branches": 1, "range_cm-1": [727, 911], "kinetic_energy_percent": {"N": 83, "Al": 17}}], "zero_point_energy_meV_per_atom": 99.0, "vibrational_free_energy_meV_per_atom": {"50 K": 99, "100 K": 99, "200 K": 96, "298 K": 88, "600 K": 36, "1000 K": -84}, "vibrational_entropy_J_per_K_mol_atoms": {"50 K": 0.1, "100 K": 1.0, "200 K": 4.9, "298 K": 9.8, "600 K": 22.8, "1000 K": 34.4}, "isochoric_heat_capacity_J_per_K_mol_atoms": {"50 K": 0.4, "100 K": 2.7, "200 K": 9.5, "298 K": 14.8, "600 K": 21.5, "1000 K": 23.6}, "isochoric_specific_heat_at_298_K_J_per_g_K": 0.724, "mean_on_site_force_constant_N_per_m": {"Al": 353, "N": 347}, "rms_displacement_along_one_axis_at_298_K_Å": {"Al": 0.055, "N": 0.058}, "rms_displacement_along_one_axis_at_0_K_Å": {"Al": 0.041, "N": 0.047}}, "measured": ["Measured on AlN (P63mc): Debye temperature 1150 K (298 K).", "Measured on AlN (P63mc): Debye temperature 988 K (300 K).", "Measured on AlN (P63mc): heat capacity 30.2 J/(mol K) (ceramic, 300 K).", "Measured on AlN (wurtzite, P63mc): heat capacity 30.6 J/(mol K) (300 K).", "Measured on AlN (wurtzite, P63mc): heat capacity 30.1 J/(mol K), or 15.1 J/(K·mol of atoms) (298 K).", "Measured on AlN (F-43m): highest zone-centre phonon 646 cm⁻¹ (film, infrared spectroscopic ellipsometry).", "Measured on AlN (hexagonal, P63mc): standard entropy 10.07 J/(K·mol of atoms) (298 K).", "Measured on AlN (P63mc): standard entropy 20.2 J/(mol K) (298.15 K, evaluated compilation).", "Measured on AlN (hexagonal, P63mc): standard entropy 20.14 J/(mol K) (298 K).", "Measured: zone-centre LO phonon 897 cm⁻¹ (zincblende).", "Measured: zone-centre LO phonon 902 cm⁻¹ (zincblende)."], "ground_state": {"method": "r²SCAN", "program": "dft", "energy_above_hull_meV_per_atom": 24, "magnetic_order": "none"}, "notes_on_the_results": {"notes": ["The zone's boundary is listed only where a wave doubles the cell. The softest mode there has 71% of its kinetic energy on Al and 29% on N, and moves the atoms mostly across the wavevector. Al moves furthest.", "The remaining notes are on the crystal's structure and ground state.", "The crystal lies 24 meV per atom above another structure of this formula, a measured one (COD 9008860) in space group P6_3mc."]}, "run_times": {"this_property": ["r²SCAN single point, 85 runs: from 3 s (2 atoms, 8×8×8 k-mesh) to 12 s (16 atoms, 64 k-points) on 4 vCPUs (AMD EPYC), summing to 13 min.", "r²SCAN DFPT permittivity and Born charges with their ground state (2 atoms, 432 k-points, further k-points of its own for the field's response): 3 s on 4 vCPUs (AMD EPYC).", "phonopy, phonon spectrum and thermal properties from given force constants (2 atoms): 2 s on 4 vCPUs (AMD EPYC).", "phonopy, phonon density of states from given force constants (2 atoms): 8 s on 4 vCPUs (Intel Xeon).", "phonopy, phonon dispersion from given force constants (2 atoms): 2 s on 4 vCPUs (Intel Xeon).", "Together these used 52 vCPU-minutes."]}}